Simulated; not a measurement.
{"formula": "NaHfAsSe", "space_group": "R3m", "property": "relaxed structure and formation energy", "method": {"name": "r²SCAN", "program": "dft", "known_error": "On compounds other than oxides and halides in our tests, it missed measured formation enthalpies by 0.06 eV per atom and volumes by 1.6% on average. Its competing phases and elements may have used any of our builds. Put on one zero, their energies agreed within 0.13 meV per atom in nine of ten, but about one magnetic run in fifty ended in another state."}, "notes": ["A learned potential took the relaxation's first steps, and DFT finished it. No distortion of lower symmetry was looked for, except any that an order of spins or orbitals brings, so the crystal may be unstable against one.", "The values with spin–orbit coupling rest on a further run, with no atom moved. All the others leave it out.", "The hull is built from a list of measured and predicted phases of these elements, in the same method. Most of those were relaxed by a learned potential and then loosely by DFT, which in a few left the potential's cell as it was.", "In our tests the cohesive energies of 22 transition metals missed by 0.4 eV per atom on average, and a compound carries its elements' errors in proportion.", "Our list of phases has no other structure of this formula, so none was compared.", "With spin–orbit coupling a gap in r²SCAN is usually too narrow, so it needn't be nearer the real one than the gap without."], "structure": {"cell": {"a": 3.871, "c": 21.504}, "sites": [["Na", "3a", 0, 0, 0], ["Hf", "3a", 0, 0, 0.1753], ["As", "3a", 0, 0, 0.5744], ["Se", "3a", 0, 0, 0.7647]], "relaxed_in": "r²SCAN", "before_relaxation": {"source": "a calculated one from the Alexandria database", "space_group": "R3m", "cell": {"a": 3.882, "c": 21.684}, "sites": [["Na", "3a", 0, 0, 0], ["Hf", "3a", 0, 0, 0.175], ["As", "3a", 0, 0, 0.5743], ["Se", "3a", 0, 0, 0.7647]]}}, "values": {"formation_energy_eV_per_atom": -1.227, "energy_above_hull_meV_per_atom": 33, "cohesive_energy_eV_per_atom": 4.44, "band_gap_eV": 0.71, "gap_is_direct": false, "least_direct_gap_eV": 1.56, "density_g_per_cm3": 6.35, "volume_Å3_per_atom": 23.25, "magnetic_order": "none", "formation_energy_with_spin_orbit_eV_per_atom": -1.226, "band_gap_with_spin_orbit_eV": 0.58, "least_direct_gap_with_spin_orbit_eV": 1.38, "dimensions_of_bonding": 3, "is_polar": true, "nearest_neighbours_Å": {"Hf–As": 2.65, "Hf–Se": 2.78, "Na–As": 2.99}, "neighbours": {"Na": "3 As at 2.99 Å and 3 Se at 3.07 Å [NaAs₃Se₃ trigonal prism]", "Hf": "3 As at 2.65 Å and 3 Se at 2.78 Å [HfAs₃Se₃ octahedron]", "As": "3 Hf at 2.65 Å and 3 Na at 2.99 Å", "Se": "3 Hf at 2.78 Å and 3 Na at 3.07 Å"}, "shortest_distances_of_other_pairs_Å": {"Na–Hf": 3.77, "Na–Na": 3.87, "Hf–Hf": 3.87}, "lowest_mixture_of_other_formulas": [{"formula": "NaHf2As3", "space_group": "Fddd", "share_of_atoms": 0.5, "formation_energy_eV_per_atom": -0.985, "structure_is_by_analogy": true}, {"formula": "Na2HfSe3", "space_group": "C2/m", "share_of_atoms": 0.5, "formation_energy_eV_per_atom": -1.535, "structure_is_by_analogy": true}], "energy_above_that_mixture_meV_per_atom": 33}, "notes_on_the_results": {"notes": ["Through its 3 As and 3 Se, Na shares a face with 1 Hf, edges with 6 Na and 3 Hf, and corners with 9 Hf. Through its 3 As and 3 Se, Hf shares a face with 1 Na, edges with 3 Na and 6 Hf, and corners with 9 Na.", "The formation energy is relative to bcc Na, hcp Hf, black As (not its usual form) and trigonal Se.", "No moments survive from a start with parallel spins.", "The band gap is indirect, from the zone-boundary point k = (0, 0, 1.5) to the zone-boundary point k = (0, 0.5, 1). The least direct gap lies at the zone-boundary point k = (0, 0, 1.5). Here k is in the reciprocal axes of the conventional cell.", "At its size, the gap in r²SCAN is typically 20 to 40% too narrow, by our tests, and can be under half the real one."]}, "run_times": {"relaxation_and_ground_state": ["The learned potential PET-MAD, first guess at the structure, which DFT may not use (4 atoms): 17 s on 4 vCPUs (Intel Xeon).", "r²SCAN single point, 3 runs (4 atoms): from 7 s (196 k-points) to 13 s (108 k-points, spin-polarised) on 4 vCPUs (Intel Xeon), summing to 29 s.", "r²SCAN relaxation (4 atoms, 242 k-points, 6 steps): 16 s on 4 vCPUs (Intel Xeon).", "r²SCAN single point with band energies, 3 runs (4 atoms, 256 k-points): from 11 s (bands at 7 k-points) to 18 s (bands at 154 k-points) on 4 vCPUs (Intel Xeon), summing to 45 s.", "r²SCAN+SOC single point with band energies (4 atoms, 196 k-points, bands at 10 k-points): 20 s on 4 vCPUs (Intel Xeon).", "r²SCAN+SOC single point with band energies (4 atoms, 196 k-points, with a search for the band edges over many further k-points): 10 s on 16 vCPUs (Intel Xeon).", "Together these used 11 vCPU-minutes."]}}